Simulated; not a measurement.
{"formula": "YMoN3", "space_group": "P2_1/m", "property": "spin–orbit splittings at the band edges", "method": {"name": "r²SCAN with spin–orbit coupling", "program": "dft", "known_error": "In our tests on 11 semiconductors with no atom heavier than tellurium, r²SCAN's split-off energies were typically 5% under the measured ones (in Carrier and Wei, arXiv:cond-mat/0403409), while its gaps are usually too narrow, and its spin splittings have had only one test against measurement (Sakano et al., arXiv:1205.3005)."}, "notes": ["The bands, and so the gap, were made self-consistent with spin–orbit coupling, with no atom moved.", "The crystal has an inversion, which with time reversal keeps every level twofold, so no band's spins are split.", "Coordinates of k are in the reciprocal axes of the conventional cell.", "The remaining notes are on the crystal's structure and ground state.", "The gap in r²SCAN is typically 20 to 30% too narrow, by our tests."], "structure": {"cell": {"a": 5.703, "b": 3.632, "c": 7.932, "beta": 109.13}, "sites": [["Y", "2e", 0.1997, 0.25, 0.3981], ["Mo", "2e", 0.3888, 0.25, 0.8177], ["N", "2e", 0.0751, 0.25, 0.652], ["N", "2e", 0.5641, 0.25, 0.6635], ["N", "2e", 0.6295, 0.25, 0.0923]], "relaxed_in": "r²SCAN", "starting_structure": "a calculated one from the Alexandria database"}, "values": {"r²SCAN_gap_without_the_coupling_eV": 1.18, "r²SCAN_gap_with_the_coupling_eV": 1.18, "valence_top_at": "near k = (0.5, 0.23, 0)", "conduction_bottom_at": "Γ", "valence_spin_splitting_meV": 0, "valence_spin_splitting_coefficient_α_eV_Å": 0, "conduction_spin_splitting_meV": 0, "conduction_spin_splitting_coefficient_α_eV_Å": 0}, "ground_state": {"method": "r²SCAN", "program": "dft", "energy_above_hull_meV_per_atom": 51, "magnetic_order": "none"}, "notes_on_the_results": {"notes": ["Without the coupling, neither edge is a threefold level that lies clear of the other bands, so no split-off energy is given.", "The remaining notes are on the crystal's structure and ground state.", "The crystal lies 51 meV per atom above another structure of this formula, one from the Materials Project in space group C2/c."]}, "run_times": {"this_property": ["r²SCAN+SOC single point with band energies (10 atoms, 60 k-points, with a search for the band edges over many further k-points): 12 s on 16 vCPUs (AMD EPYC)."]}}